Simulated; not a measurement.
{"formula": "RbUWO6", "space_group": "Imma", "property": "refractive index and optical absorption", "method": {"name": "r²SCAN+U by independent particles, moved to HSE06's gap, without excitons, local fields, phonons or spin–orbit coupling", "program": "dft", "known_error": "We have no test on magnets, and in our tests on 54 other crystals with direct gaps over 1.2 eV, it missed the refractive index measured below the gap by 3% on average."}, "notes": ["In a magnet one shift for all transitions is crude, and those within an ion's own shell, which colour many such crystals, are missing. With uranium, spin–orbit coupling could lower the edge by anything from almost nothing to about 1.2 eV, and no value from this spectrum is corrected for that. If p, d or f levels of uranium and W form a band edge, spin–orbit coupling mixes them, which can brighten a weak or forbidden transition, though not one that parity forbids, and can shrink the spread between polarisations. r²SCAN+U misplaces the f levels of uranium, so the transitions from or to them are unreliable.", "Spin–orbit coupling, which is left out, splits a partly filled f shell, and may change the gap and this spectrum markedly.", "The onsets share the error of HSE06's gap. We have no test on such magnets, and in our tests on four magnetic dioxides of actinides HSE06 missed the measured gap by 0.3 eV on average.", "The remaining notes are on the crystal's structure and ground state.", "The ground state's moments on uranium are the spins alone, without the orbital moments that spin–orbit coupling brings. The real moments on uranium, and their order, may be quite different, or they may vanish.", "In our tests on UO₂, CeO₂ and CeF₃, the gap in r²SCAN+U was about 1 to 3 eV too narrow (against the measured gaps in Chen and Kaltsoyannis, J. Phys. Chem. C 126, 11426, 2022; Lukens et al., Chemical Science, 2023; and Itoh et al., Journal of Luminescence, 2009).", "With spin–orbit coupling a gap in r²SCAN+U is usually too narrow, so it needn't be nearer the real one than the gap without.", "r²SCAN+U can choose the wrong magnetic order, or give one to a crystal that really has none."], "caution": "The crystal's structure or ground state is in some doubt; see the notes after the results.", "structure": {"cell": {"a": 7.42, "b": 7.786, "c": 10.797}, "sites": [["Rb", "4e", 0, 0.25, 0.6196], ["U", "4a", 0, 0, 0], ["W", "4c", 0.25, 0.25, 0.25], ["O", "4e", 0, 0.25, 0.2941], ["O", "4e", 0, 0.25, 0.9217], ["O", "16j", 0.2072, 0.0757, 0.1294]], "relaxed_in": "r²SCAN+U (U = 1 eV on uranium and 3 eV on W)", "starting_structure": "a calculated one from the Alexandria database"}, "values": {"refractive_index_at_long_wavelengths": 2.04, "electronic_permittivity": 4.15, "refractive_index_at_589_nm": 2.11, "refractive_index_at_589_nm_by_polarisation": {"along a": 2.1, "along b": 2.13, "along c": 2.12}, "birefringence_at_long_wavelengths": 0.032, "birefringence_at_589_nm": 0.031, "abbe_number": null, "onset_of_direct_absorption_at_1_per_μm_eV": 4.05, "onset_above_band_gap_eV": 1.57, "onset_of_direct_absorption_at_10_per_μm_eV": 4.26, "direct_absorption_at_589_nm_per_μm": 0, "efficiency_of_an_ideal_solar_cell_0.5_μm_thick_by_direct_absorption_percent": 0.4}, "ground_state": {"method": "r²SCAN+U", "program": "dft", "energy_above_hull_meV_per_atom": 28, "magnetic_order": "antiferromagnetic"}, "notes_on_the_results": {"notes": ["Every transition is moved up by 0.96 eV, which makes the least direct gap 2.48 eV, as in HSE06. That is also its band gap.", "The transition across r²SCAN+U's least direct gap is forbidden or nearly so: its Kane energy 2|p|²/m is under 0.01 eV. The first transition at that point whose mean Kane energy is 1 eV or more lies 1.75 eV higher.", "Direct absorption that is under 1 per μm, but can still matter in a thick piece, begins at the least direct gap of 2.48 eV.", "Some polarisation reaches 1 per μm at 3.88 eV, and at 4.18 eV all of them do, a spread of 0.30 eV. By axis, it is first reached at 4.18 eV along a, 4.08 eV along b and 3.88 eV along c.", "Up to 9 eV, the mean ε₂, smoothed by 0.1 eV, has a peak of 7.3 at 5.1 eV.", "The mean index rises by 0.0607 from 656 to 486 nm, for an Abbe number of 18.3, which doesn't count, since the crystal absorbs at or near those wavelengths.", "Sunlight (AM1.5G) offers 6.4 mA/cm² above the band gap of 2.48 eV, of which a film 500 nm thick on a mirror, with no reflection at its front, absorbs 0.2. With only the radiative loss of a perfect absorber with that gap, a film's efficiency would be 0.4%.", "The remaining notes are on the crystal's structure and ground state.", "The ground state's band edges weren't searched for again with spin–orbit coupling, so its gap with that may be too wide."]}, "run_times": {"this_property": ["HSE06 single point with band energies, 2 runs (36 atoms, 18 k-points, bands at 7 k-points, spin-polarised): 6.6 to 11 min each on 32 vCPUs.", "PBEsol+U single point, 2 runs (36 atoms, 4 k-points, spin-polarised): 16 to 32 s each on 4 vCPUs.", "PBEsol+U search for the lowest filling of the orbitals (36 atoms, 4 k-points, spin-polarised, light settings): 2.6 min on 4 vCPUs (AMD EPYC).", "r²SCAN+U single point with independent-particle optics, 2 runs (36 atoms, 64 k-points, spin-polarised): 72 s (1 k-point for the optics, 123 empty bands) and 69 min (193 empty bands, k·p interpolation between the k-points) on 16 vCPUs (Intel Xeon).", "Together these used 28 vCPU-hours."]}}